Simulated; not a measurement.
{"formula": "Co2Ni3Cu", "space_group": "P4/mmm", "property": "relaxed structure and formation energy", "method": {"name": "r²SCAN", "program": "dft", "known_error": "On magnetic metals in our tests, it missed measured formation enthalpies by 0.08 eV per atom and volumes by 2% on average. Its competing phases and elements may have used any of our builds. Put on one zero, their energies agreed within 0.13 meV per atom in nine of ten, but about one magnetic run in fifty ended in another state."}, "notes": ["A learned potential took the relaxation's first steps, and DFT finished it. No distortion of lower symmetry was looked for, except any that an order of spins or orbitals brings, so the crystal may be unstable against one.", "The hull is built from a list of measured and predicted phases of these elements, in the same method. Most of those were relaxed by a learned potential and then loosely by DFT, which in a few left the potential's cell as it was.", "In our tests the cohesive energies of 22 transition metals missed by 0.4 eV per atom on average, and a compound carries its elements' errors in proportion.", "The states at the Fermi level are averaged over about 0.1 eV.", "A label such as Ni1 counts that element's sites, in the structure's order.", "The formation energy is relative to ferromagnetic fcc Co (lower in r²SCAN than its usual form), ferromagnetic fcc Ni and fcc Cu.", "Our list of phases has no other structure of this formula, so none was compared.", "r²SCAN puts the magnetic metals Cr, Fe and Co too low in energy beside many of their compounds, so one that has been made can seem unstable, most of all where that element is among its competing phases. In our tests, the formation energies of CoSb, Co₂P, Zr₂Co, HfCo₂, FeGe, FeSi and Cr₃Si lay about 0.1 to 0.2 eV per atom above measured ones, but those of Pt's alloys with Cr or Fe (CrPt₃, FePt, FePt₃ and Fe₃Pt) lay about as far below.", "r²SCAN can give a metal moments that are too large, or that the real one lacks, and can choose the wrong order."], "values": {"formation_energy_eV_per_atom": 0.013, "energy_above_hull_meV_per_atom": 30, "cohesive_energy_eV_per_atom": 4.54, "band_gap_eV": 0.0, "states_at_fermi_level_per_eV_per_atom": 0.72, "unenhanced_sommerfeld_coefficient_mJ_per_K2_per_mol_of_atoms": 1.7, "density_g_per_cm3": 9.24, "volume_Å3_per_atom": 10.71, "magnetic_order": "ferromagnetic", "kind_of_order_is_decided_in_this_method": true, "net_moment_μB_per_formula_unit": 5.63, "dimensions_of_bonding": 3, "is_polar": false, "nearest_neighbours_Å": {"Co–Ni": 2.44, "Cu–Cu": 2.46, "Ni–Ni": 2.46}, "neighbours": {"Co": "8 Ni (4 at 2.44 and 4 at 2.49 Å) and 4 Co at 2.46 Å [cuboctahedron]", "Ni1": "4 Ni at 2.46 Å and 8 Co at 2.49 Å [cuboctahedron]", "Ni2": "4 Co at 2.44 Å, 4 Ni at 2.46 Å and 4 Cu at 2.51 Å [cuboctahedron]", "Cu": "4 Cu at 2.46 Å and 8 Ni at 2.51 Å [cuboctahedron]"}, "shortest_distances_of_other_pairs_Å": {"Co–Cu": 3.52}, "lowest_mixture_of_other_formulas": [{"formula": "CoNi", "space_group": "Pmma", "share_of_atoms": 0.619, "formation_energy_eV_per_atom": -0.024, "structure_is_from": "our own calculations"}, {"formula": "CoNi8", "space_group": "I4/mmm", "share_of_atoms": 0.214, "formation_energy_eV_per_atom": -0.007, "structure_is_from": "Alexandria"}, {"formula": "Cu", "share_of_atoms": 0.167}], "energy_above_that_mixture_meV_per_atom": 30}, "structure": {"cell": {"a": 2.462, "c": 10.606}, "sites": [["Co", "2g", 0, 0, 0.1678], ["Ni", "1c", 0.5, 0.5, 0], ["Ni", "2h", 0.5, 0.5, 0.3295], ["Cu", "1b", 0, 0, 0.5]], "relaxed_in": "r²SCAN", "before_relaxation": {"source": "a calculated one from the Alexandria database", "space_group": "P4/mmm", "cell": {"a": 2.489, "c": 10.685}, "sites": [["Co", "2g", 0, 0, 0.1671], ["Ni", "1c", 0.5, 0.5, 0], ["Ni", "2h", 0.5, 0.5, 0.3276], ["Cu", "1b", 0, 0, 0.5]]}}, "run_times": {"relaxation_and_ground_state": ["The learned potential PET-OMat, first guess at the structure, which DFT may not use (6 atoms): 9 s on 4 vCPUs (AMD EPYC).", "r²SCAN single point, 13 runs: from 9 s (6 atoms, 676 k-points, light settings) to 34 s (12 atoms, 392 k-points, spin-polarised, light settings) on 4 vCPUs (AMD EPYC), summing to 4.2 min.", "r²SCAN single point, 6 runs (spin-polarised): from 10 s (12 atoms, 384 k-points, light settings) to 34 s (24 atoms, 192 k-points, light settings) on 16 vCPUs (AMD EPYC), summing to 2.5 min.", "r²SCAN relaxation (6 atoms, 576 k-points, spin-polarised, 6 steps): 22 s on 4 vCPUs (AMD EPYC).", "r²SCAN relaxation, 2 runs (12 atoms, spin-polarised): 20 s (288 k-points, 7 steps) and 26 s (784 k-points, 4 steps) on 16 vCPUs (AMD EPYC).", "r²SCAN single point, 3 runs (12 atoms, spin-polarised, light settings): from 39 s to 58 s (both of those: 384 k-points) on 16 vCPUs (AMD EPYC), summing to 2.5 min.", "r²SCAN single point (12 atoms, 384 k-points, spin-polarised, light settings): 76 s on 4 vCPUs (AMD EPYC).", "r²SCAN single point with band energies (6 atoms, 1,568 k-points, bands at 304 k-points, spin-polarised): 15 s on 16 vCPUs (AMD EPYC).", "Together these used 2.0 vCPU-hours."]}}